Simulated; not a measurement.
{"formula": "Sr2PtO4", "space_group": "Pbam", "property": "effective masses", "method": {"name": "r²SCAN without spin–orbit coupling or phonons, as the bare bands' conductivity masses, averaged over each edge's carriers at 300 K", "program": "The DFT code and BoltzTraP2 26.3.1"}, "notes": ["A carrier's mass is the harmonic mean over directions.", "The distance to the next band is the least at one k-point, among the states within 0.1 eV of the edge.", "Spin–orbit coupling on its heavy atoms can change the masses markedly.", "Coordinates of k are in the reciprocal axes of the conventional cell.", "The remaining notes are on the crystal's structure and ground state.", "In our tests on compounds of Rh, Ir, Pd, Pt or Au with oxygen or a halogen, the gap in r²SCAN was typically 30 to 50% narrower than HSE06's, which may itself be too wide."], "caution": "Some of these results are doubtful; see the notes after them.", "values": {"electron_mass_mₑ": 1.8, "electron_masses_by_direction_mₑ": {"along c": 0.96, "along a": 2.1, "along b": 7.4}, "electron_density_of_states_mass_mₑ": 5.0, "effective_density_of_conduction_states_at_300_K_per_cm3": 2.8e+20, "conduction_bottom_at": "near k = (0.5, 0, 0.34)", "distance_to_the_next_conduction_band_eV": 0.0, "hole_mass_mₑ": 2.1, "hole_masses_by_direction_mₑ": {"along b": 1.5, "along c": 2.0, "along a": 4.3}, "hole_density_of_states_mass_mₑ": 3.0, "effective_density_of_valence_states_at_300_K_per_cm3": 1.3e+20, "valence_top_at": "zone-boundary point k = (0, 0, 0.5)", "distance_to_the_next_valence_band_eV": 0.28}, "structure": {"cell": {"a": 6.072, "b": 9.904, "c": 3.323}, "sites": [["Sr", "4g", 0.0761, 0.3193, 0], ["Pt", "2b", 0, 0, 0.5], ["O", "4g", 0.1957, 0.0498, 0], ["O", "4h", 0.1312, 0.8106, 0.5]], "relaxed_in": "r²SCAN", "starting_structure": "a calculated one from the Open Quantum Materials Database"}, "ground_state": {"method": "r²SCAN", "program": "dft", "energy_above_hull_meV_per_atom": 59, "magnetic_order": "none"}, "notes_on_the_results": {"notes": ["Two bands meet at the conduction bottom, to within 5 meV.", "With spin–orbit coupling the valence top is at Γ, so the holes' masses may differ from these.", "The gap of these bands, 1.14 eV, is well under HSE06's with spin–orbit coupling, 2.54, so their edges may be other states than the real ones, or have other shapes."], "on_the_method": {"known_error": "These bands' gap is far from HSE06's, which our tests don't cover, and a light band's mass can then be off by a factor of two or more."}}, "run_times": {"this_property": ["r²SCAN single point with band energies, 3 runs (14 atoms, 48 k-points): from 11 s (bands at 2 k-points) to 20 s (bands at 60 k-points) on 4 vCPUs (AMD EPYC), summing to 43 s.", "r²SCAN single point with band energies, 4 runs (14 atoms, 48 k-points): from 7 s (bands at 255 k-points) to 12 s (bands at 320 k-points) on 16 vCPUs (AMD EPYC), summing to 41 s.", "BoltzTraP2, band interpolation and Boltzmann transport (14 atoms, 4 bands, 565 irreducible k-points): 23 s on 4 vCPUs (AMD EPYC).", "Together these used 15 vCPU-minutes."]}}